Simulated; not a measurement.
{"formula": "ScTi2", "space_group": "P-62m", "property": "magnetic ground state among collinear orders", "method": {"name": "r²SCAN", "program": "dft", "known_error": "On metals with no moment on V to Ni or in an f shell in our tests, it told rightly whether a magnet has a net moment or is an antiferromagnet in 4 of 7, gave moments to 7 of 18 that have no magnetic order, and made weak magnets' moments several times too large. Its competing phases and elements may have used any of our builds. Put on one zero, their energies agreed within 0.13 meV per atom in nine of ten, but about one magnetic run in fifty ended in another state."}, "notes": ["The moments are spins alone, and a site's is that within a sphere whose radius is about 0.4 of its atom's shortest bond.", "A label such as Ti1 counts that element's sites, in the structure's order.", "The polarisation is averaged over about 0.1 eV, and is negative since it favours the spin of the negative moments.", "r²SCAN can give a metal moments that are too large, or that the real one lacks, and can choose the wrong order."], "caution": "Some of these results are doubtful; see the notes after them.", "values": {"magnetic_order": "ferrimagnetic", "kind_of_order_is_decided_in_this_method": true, "net_moment_μB_per_formula_unit": 0.01, "magnetisation_T": 0.003, "site_moments_μB": {"Ti1": 0.22, "Ti2": [0.94, -0.59]}, "spin_polarisation_at_fermi_level_percent": -22, "list_of_orders": [{"order": "the ground state's order (spins opposed in 2/3 of the Ti2–Ti2 pairs at 2.87 Å and 2/3 of the Ti1–Ti2 pairs at 4.37 Å)", "energy_meV_per_magnetic_atom": -10.6}, {"order": "spins opposed in 2/3 of the Ti2–Ti2 pairs at 2.87 Å and none of the Ti1–Ti2 pairs at 4.37 Å (0.2 to 0.6 μB on Ti)", "energy_meV_per_magnetic_atom": -3.9}, {"order": "parallel spins (0.6 μB on only 1/4 of the Ti)", "energy_meV_per_magnetic_atom": 0}]}, "structure": {"cell": {"a": 5.312, "c": 4.822}, "sites": [["Sc", "2c", "1/3", "2/3", 0], ["Ti", "1a", 0, 0, 0], ["Ti", "3g", 0.3133, 0, 0.5]], "relaxed_in": "r²SCAN", "starting_structure": "a calculated one from the Open Quantum Materials Database"}, "ground_state": {"method": "r²SCAN", "program": "dft", "energy_above_hull_meV_per_atom": 81}, "notes_on_the_results": {"notes": ["By their coarse meshes of k-points, the list's energies can be several meV off.", "Another structure of this formula, one from OQMD in space group Cmcm, lies 23 meV per atom below the crystal.", "Spins are opposed in 2/3 of the Ti2–Ti2 pairs at 2.88 Å and in 2/3 at 3.16 Å.", "This is the lowest state found from six collinear starts. The list's distances and energies, per magnetic atom, are from rougher runs with fewer k-points, on the structure relaxed from parallel spins. With the two compared states relaxed and with the full k-points, this state lies 13.0 meV per magnetic atom below parallel spins. The list leaves out the state without moments, which lies at +4.0. The atoms that count as magnetic here are 3/4 of the Ti."]}}